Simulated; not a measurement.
{"formula": "Zr5Ge4", "space_group": "P4_12_12", "property": "surface energy and work function", "of": {"face": "(0 0 1)", "terminations": ["half a plane of Zr, with Zr at 0.41 Å and Ge at 0.87 Å beneath it as cut", "half a plane of Zr, with Zr at 0.41 Å and Ge at 0.87 Å beneath it as cut"]}, "method": {"name": "r²SCAN on a slab", "program": "dft", "known_error": "In our r²SCAN tests, work functions were 0.2 eV too low on average and up to 0.7 (37 faces of 16 crystals), and five elements' mean surface energies within 21% of measurement; compounds' are untested."}, "notes": ["The surface stress is rough: in our test on one face of a metal, it went from 0.8 to 1.9 N/m with the mesh and the thickness.", "The cut leaves half of one plane on each side, and a face that ends in a whole plane can have very different values.", "The cut breaks 24.7 Zr–Ge (2.78 to 3.05 Å), 24.7 Zr–Zr (3.12 to 3.70 Å) and 3.8 Ge–Ge (2.71 Å) bonds per nm², for the two new faces together.", "The slab's two sides end in the same planes, but their atoms may lie differently, so its energy and stress are their means, and any pair of numbers has one for each.", "The slab is bare and stoichiometric. A learned potential (PET-OMat) chose its cut and starting positions, from which r²SCAN relaxed it, with its middle held. A reconstruction may have been missed, and no other thickness was tried."], "caution": "The crystal's structure or ground state is in some doubt; see the notes after the results.", "values": {"mean_surface_energy_J_per_m2": 1.82, "work_function_eV": [3.6, 3.61], "mean_tensile_surface_stress_averaged_over_directions_N_per_m": 1.7, "outer_atoms_move_out_from_slab_middle_A": [{"Zr": -0.12}, {"Zr": -0.12}]}, "structure": {"cell": {"a": 7.259, "c": 13.199}, "sites": [["Zr", "4a", 0.1714, 0.1714, 0], ["Zr", "8b", 0.0009, 0.3448, 0.2191], ["Zr", "8b", 0.0017, 0.8462, 0.1231], ["Ge", "8b", 0.0394, 0.3022, 0.8162], ["Ge", "8b", 0.1408, 0.799, 0.9218]], "relaxed_in": "r²SCAN", "starting_structure": "a calculated one from the Materials Project", "slab": {"atoms": 72, "thickness_A": 13.2, "surface_cell": {"a": 7.26, "b": 14.52, "gamma": 90.0}}}, "ground_state": {"method": "r²SCAN", "program": "dft", "energy_above_hull_meV_per_atom": 0, "magnetic_order": "none"}, "notes_on_the_results": {"notes": ["Another cut of this face gives 1.82 J/m², as the mean of its two sides.", "The remaining notes are on the crystal's structure and ground state.", "Learned potentials relaxed some other structures of this formula and put them higher, and DFT didn't calculate them, so one may still be lower."]}, "run_times": {"this_property": ["The learned potential PET-OMat, first guess at the structure, which DFT may not use (36 atoms): 12 s on 4 vCPUs (Intel Xeon).", "The learned potential PET-OMat, screening and relaxations of candidate slabs, 4 runs: from 55 s (at most 112 atoms, 1 face) to 3.0 min (at most 112 atoms, 9 faces) on 16 vCPUs (AMD EPYC), summing to 7.9 min.", "r²SCAN relaxation in a fixed cell, 5 runs (cell with vacuum): from 75 s (72 atoms, 12 k-points, 5 steps) to 4.5 min (72 atoms, 15 k-points, 5 steps) on 16 vCPUs (AMD EPYC), summing to 13 min.", "r²SCAN single point, 9 runs: from 79 s (36 atoms, 320 k-points) to 4.4 min (72 atoms, 32 k-points, cell with vacuum) on 16 vCPUs (AMD EPYC), summing to 27 min.", "Together these used 13 vCPU-hours.", "These runs were for 5 cuts of its faces together."]}}